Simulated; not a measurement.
{"formula": "NaCaHCl2", "space_group": "P4/nmm", "property": "spin–orbit splittings at the band edges", "method": {"name": "r²SCAN with spin–orbit coupling", "program": "dft", "known_error": "In our tests on 11 semiconductors with no atom heavier than tellurium, r²SCAN's split-off energies were typically 5% under the measured ones (in Carrier and Wei, arXiv:cond-mat/0403409), while its gaps are usually too narrow, and its spin splittings have had only one test against measurement (Sakano et al., arXiv:1205.3005)."}, "notes": ["The bands, and so the gap, were made self-consistent with spin–orbit coupling, with no atom moved.", "The crystal has an inversion, which with time reversal keeps every level twofold, so no band's spins are split.", "The remaining notes are on the crystal's structure and ground state.", "The gap in r²SCAN is typically 20 to 30% too narrow, by our tests."], "structure": {"origin_choice": 2, "cell": {"a": 3.835, "c": 12.981}, "sites": [["Na", "2c", 0.25, 0.25, 0.398], ["Ca", "2c", 0.25, 0.25, 0.8989], ["H", "2a", 0.75, 0.25, 0], ["Cl", "2c", 0.25, 0.25, 0.1832], ["Cl", "2c", 0.25, 0.25, 0.6145]], "relaxed_in": "r²SCAN", "starting_structure": "a calculated one from the Alexandria database"}, "values": {"r²SCAN_gap_without_the_coupling_eV": 4.53, "r²SCAN_gap_with_the_coupling_eV": 4.53, "valence_top_at": "Z", "conduction_bottom_at": "Z", "valence_spin_splitting_meV": 0, "valence_spin_splitting_coefficient_α_eV_Å": 0, "conduction_spin_splitting_meV": 0, "conduction_spin_splitting_coefficient_α_eV_Å": 0}, "ground_state": {"method": "r²SCAN", "program": "dft", "energy_above_hull_meV_per_atom": 20, "magnetic_order": "none"}, "notes_on_the_results": {"notes": ["Without the coupling, neither edge is a threefold level that lies clear of the other bands, so no split-off energy is given."]}, "run_times": {"this_property": ["r²SCAN+SOC single point with band energies (10 atoms, 50 k-points, with a search for the band edges over many further k-points): 10 s on 16 vCPUs (Intel Xeon)."]}}